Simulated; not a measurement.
{"formula": "CsK2HgBr5", "space_group": "Immm", "property": "band gap", "method": {"name": "HSE06, without phonons or spin–orbit coupling, but for the values that name the coupling", "program": "dft", "known_error": "In our tests on 150 semiconductors to which it gave 1 to 4 eV, HSE06 missed the measured gap by 0.3 eV on average, and was up to about 1 eV too narrow in ionic ones."}, "notes": ["The change that spin–orbit coupling makes to the gap is from HSE06 made self-consistent with it.", "Coordinates of k are in the reciprocal axes of the conventional cell."], "structure": {"cell": {"a": 5.371, "b": 7.811, "c": 15.606}, "sites": [["Cs", "2a", 0, 0, 0], ["K", "4j", 0.5, 0, 0.2962], ["Hg", "2c", 0.5, 0.5, 0], ["Br", "2d", 0.5, 0, 0.5], ["Br", "8l", 0, 0.2483, 0.3677]], "relaxed_in": "r²SCAN+rVV10", "starting_structure": "a calculated one from the Alexandria database"}, "values": {"band_gap_eV": 2.41, "gap_type": "indirect", "valence_top_at": "zone-boundary point k = (0.5, 0.5, 0)", "conduction_bottom_at": "Γ", "least_direct_gap_eV": 2.64, "least_direct_gap_at": "Γ", "band_gap_with_spin_orbit_eV": 2.37, "least_direct_gap_with_spin_orbit_eV": 2.62}, "ground_state": {"method": "r²SCAN+rVV10", "program": "dft", "energy_above_hull_meV_per_atom": 36, "band_gap_eV": 1.8, "band_gap_with_spin_orbit_eV": 1.77, "magnetic_order": "none"}, "run_times": {"this_property": ["HSE06 single point with band energies (9 atoms, 36 k-points, bands at 3 k-points): 26 s on 16 vCPUs (Intel Xeon).", "HSE06 single point (9 atoms, 16 k-points): 10 s on 16 vCPUs (Intel Xeon).", "HSE06+SOC single point (9 atoms, 16 k-points): 71 s on 16 vCPUs (Intel Xeon).", "Together these used 29 vCPU-minutes."]}}